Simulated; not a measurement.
{"formula": "Cs2Ba2US6", "space_group": "C2/m", "property": "lattice thermal conductivity", "of": {"temperature_K": 600}, "method": {"name": "the phonons' Boltzmann equation with three-phonon, four-phonon and isotope scattering, and wave-like tunnelling between branches, on forces from r²SCAN+rVV10", "program": "The DFT code, phono3py 4.13 and FourPhonon 1.3, with our own scripts for the force constants", "known_error": "In our test of r²SCAN near 300 K on 7 crystals with such strongly damped phonons, it was typically a factor of 1.4 from the measured value, and mostly too low."}, "notes": ["The crystal is taken as perfectly ordered, and any mixing of its elements on one kind of site, as in a solid solution, would usually lower the conductivity, and greatly if their masses differ widely.", "The conductivity is a mean over directions, for the perfect lattice as it is at 0 K, whether or not that survives to this temperature.", "The force constants were fitted to the forces in 128 randomly displaced supercells, with Born charges found by perturbation theory with r²SCAN.", "The strongest bonds set the cubic forces' share, which says little of a loosely held atom.", "The carriers' medians are weighted by the heat that each mode carries, and that of the free path needn't be the product of the other two. These medians follow whichever modes still carry the heat, so more scattering can raise them.", "Branches are counted from the lowest at each wavevector.", "The phonons' mesh has 810 wavevectors, and a listed mode's share of the heat is that of all its equivalent wavevectors together. The modes nearest Γ also stand for the longer waves that the mesh misses, so their shares, and those of the lowest frequencies, depend on the mesh. The four-phonon rates are sampled at random, so the lifetime and share of a mode that is scattered mostly that way can be far off.", "Tunnelling between branches is in the conductivity, and is left out of the shares of the heat and of the medians.", "An element's sites are numbered in the order in which the structure lists them.", "Wavevectors q are in the reciprocal axes of the conventional cell.", "The vibrations are calculated without spin–orbit coupling, which can shift them with such heavy atoms.", "The remaining notes are on the crystal's structure and ground state.", "The gap in r²SCAN+rVV10 is typically 20 to 30% too narrow, by our tests.", "With spin–orbit coupling a gap in r²SCAN+rVV10 is usually too narrow, so it needn't be nearer the real one than the gap without."], "caution": "Some of these results are doubtful; see the notes after them.", "structure": {"cell": {"a": 7.724, "b": 12.888, "c": 8.351, "beta": 108.25}, "sites": [["Cs", "4g", 0, 0.1796, 0], ["Ba", "4h", 0, 0.3373, 0.5], ["U", "2c", 0, 0, 0.5], ["S", "4i", 0.2059, 0, 0.3111], ["S", "8j", 0.2026, 0.1416, 0.6843]], "relaxed_in": "r²SCAN+rVV10", "starting_structure": "a calculated one from the Alexandria database"}, "values": {"conductivity_W_per_m_K": 0.63, "conductivity_by_axis_W_per_m_K": {"a": 0.73, "b": 0.71, "c": 0.54}, "principal_conductivities_W_per_m_K": [0.45, 0.71, 0.75], "isotopically_pure_conductivity_W_per_m_K": 0.64, "conductivity_in_100_nm_grains_W_per_m_K": 0.56, "conductivity_by_axis_within_one_100_nm_grain_W_per_m_K": {"a": 0.64, "b": 0.65, "c": 0.46}, "frequency_below_which_heat_is_carried_in_100_nm_grains_cm-1": {"50%": 38, "90%": 114}, "percent_of_heat_by_the_lowest_three_branches_in_100_nm_grains": 52, "lattice_thermal_diffusivity_mm2_per_s": 0.56, "isochoric_heat_capacity_MJ_per_m3_K": 1.14, "heat_carriers": {"median_free_path_nm": 5.5, "median_speed_km_per_s": 1.5, "median_lifetime_ps": 3.6, "percent_of_heat_capacity_that_carries_half_the_heat": 2.1}, "frequency_below_which_heat_is_carried_cm-1": {"50%": 32, "90%": 106}, "percent_of_heat_by_frequency_cm-1": {"0 to 50": 64, "50 to 100": 25, "100 to 150": 3, "150 to 200": 1, "200 to 250": 1, "250 to 300": 5, "over 300": 2}, "percent_of_heat_by_branch": {"1": 17, "2": 23, "3": 18, "4": 3, "5": 3, "6": 3, "7 to 33": 32}, "modes_that_carry_the_most_heat": [{"branch": 3, "at": "q = (1/9, 0, 0)", "equivalent_wavevectors": 2, "frequency_cm-1": 17, "speed_km_per_s": 3.5, "lifetime_ps": 22, "percent_of_heat": 2.4}, {"branch": 3, "at": "q = (0, 0, 1/9)", "equivalent_wavevectors": 2, "frequency_cm-1": 14, "speed_km_per_s": 2.9, "lifetime_ps": 27, "percent_of_heat": 1.9}, {"branch": 2, "at": "q = (0, 1/5, 1/9)", "equivalent_wavevectors": 4, "frequency_cm-1": 13, "speed_km_per_s": 2.1, "lifetime_ps": 25, "percent_of_heat": 1.9}, {"branch": 1, "at": "q = (0, 1/5, 1/9)", "equivalent_wavevectors": 4, "frequency_cm-1": 12, "speed_km_per_s": 2.0, "lifetime_ps": 28, "percent_of_heat": 1.9}, {"branch": 3, "at": "q = (0, 1/5, 0)", "equivalent_wavevectors": 2, "frequency_cm-1": 19, "speed_km_per_s": 3.5, "lifetime_ps": 15, "percent_of_heat": 1.8}, {"branch": 3, "at": "q = (1/9, 0, −1/9)", "equivalent_wavevectors": 2, "frequency_cm-1": 21, "speed_km_per_s": 3.6, "lifetime_ps": 15, "percent_of_heat": 1.8}, {"branch": 2, "at": "q = (1/9, 0, −1/9)", "equivalent_wavevectors": 2, "frequency_cm-1": 10, "speed_km_per_s": 1.8, "lifetime_ps": 53, "percent_of_heat": 1.5}, {"branch": 3, "at": "q = (1/9, 1/5, 0)", "equivalent_wavevectors": 4, "frequency_cm-1": 25, "speed_km_per_s": 3.1, "lifetime_ps": 8.3, "percent_of_heat": 1.3}], "heat_capacity_weighted_anharmonic_linewidth_percent_of_frequency": 6.4, "cubic_forces_at_classical_thermal_displacements_percent_of_harmonic": 28, "four_phonon_percent_of_heat_carrying_phonons_scattering": 18, "tunnelling_percent_of_conductivity": 20}, "ground_state": {"method": "r²SCAN+rVV10", "program": "dft", "energy_above_hull_meV_per_atom": 59, "magnetic_order": "none"}, "notes_on_the_results": {"notes": ["The direction of the lowest principal value lies 16° from the normal to a and b.", "The conductivity would be 21% higher without four-phonon scattering, and 1% lower in the relaxation-time approximation.", "Our own correction for the longest sound waves, which phono3py's mesh samples poorly, gives 8% of the conductivity.", "The grains' walls are taken to scatter every phonon. The conductivity in grains includes 0.13 W/(m K) of tunnelling, which was calculated again with the walls' scattering added to the modes' widths. The values by axis within one grain include tunnelling.", "Tunnelling isn't calculated again for the mean values without four-phonon scattering and with one isotope of each element, but is held at 0.13 W/(m K).", "By the fitted force constants, the lowest optical mode at Γ is 37 cm⁻¹, with 82% of its kinetic energy on Ba and 18% on S (13% on S2); and the lowest mode of the waves that double the cell, at q = (0, 0, 1/2), is 25 cm⁻¹, moving the atoms mostly along b, with 42% of its kinetic energy on Ba, 30% on U and 24% on S (17% on S2). Under 40 cm⁻¹ the fit can be off by tens of cm⁻¹, and can hide a weak instability. A mode can be low because its atoms are heavy, so these shares needn't show which atom is held most loosely.", "At 600 K its phonons are strongly damped. Heat then also shifts their frequencies, which is left out, and can change the value by a third or more.", "A separate calculation of its harmonic spectrum, by frozen waves, found no imaginary mode at its own wavevectors."]}, "run_times": {"this_property": ["Drawing of randomly displaced supercells: 1 s on 4 vCPUs (Intel Xeon).", "r²SCAN+rVV10 single point, 132 runs: from 5 s (33 atoms, 6 k-points) to 84 s (55 atoms, 6 k-points) on 16 vCPUs, summing to 44 min.", "r²SCAN DFPT permittivity and Born charges with their ground state (11 atoms, 63 k-points, 128-point k-mesh for the field's response in a reduced basis, 256-point k-mesh for the sum of the electric susceptibility): 5.0 min on 16 vCPUs (Intel Xeon).", "phono3py and FourPhonon, phonon Boltzmann transport with three-phonon scattering and randomly sampled four-phonon processes, after a fit of force constants to given forces (11 atoms, 810 three-phonon q-points): 5.2 min on 16 vCPUs (AMD EPYC).", "Together these used 14 vCPU-hours."]}}